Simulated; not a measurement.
{"formula": "AlTa3N4", "space_group": "Pm-3m", "property": "shifts of the vibrations at Γ with pressure", "method": {"name": "harmonic modes at Γ, from force constants by perturbation theory in r²SCAN, in cells with 2% less and more volume, with the shape and atoms relaxed", "program": "The DFT code, with our own scripts for the modes and their slopes", "known_error": "In our only test on a metal, Sb, the slope was nearly twice the measured one, while in 14 insulators without moments, half of 62 measured slopes, all under 10 cm⁻¹ per GPa, were met within 0.4."}, "notes": ["A Grüneisen parameter is −d ln ν/d ln V, and a slope is that times the frequency over the bulk modulus, both at zero pressure and 0 K.", "A line whose frequency is imaginary or zero is given no shift.", "In our tests, two codes' Grüneisen parameters differed by up to 0.15 for lines above 170 cm⁻¹, and mostly by up to 0.4 for those from 90 to 150, and none under 90 was compared. For a line near 90 cm⁻¹ that pressure softens fast, they were −5.9 and −4.4.", "A negative frequency is an imaginary one.", "The k-points can move a metal's low modes far: in our tests a denser mesh raised one by half in one metal, and made a large imaginary one real in another.", "The values leave out spin–orbit coupling."], "caution": "Some of these results are doubtful; see the notes after them.", "values": {"highest_mode_slope_cm-1_per_GPa": null, "highest_mode_gruneisen_parameter": null, "least_gruneisen_parameter_of_modes_from_50_cm-1": null, "modes": [{"frequency_cm-1": -205, "symmetry": "T1u", "allowed_in": "infrared", "gruneisen_parameter": null, "slope_cm-1_per_GPa": null, "kinetic_energy_and_motion": "Ta 81%, N 19%"}, {"frequency_cm-1": 91, "symmetry": "T2u", "allowed_in": "neither Raman nor infrared", "gruneisen_parameter": null, "slope_cm-1_per_GPa": null, "kinetic_energy_and_motion": "Ta 94%"}, {"frequency_cm-1": 170, "symmetry": "T1u", "allowed_in": "infrared", "gruneisen_parameter": null, "slope_cm-1_per_GPa": null, "kinetic_energy_and_motion": "N 63%, Al 36%; stretches Al–N"}, {"frequency_cm-1": 218, "symmetry": "T1u", "allowed_in": "infrared", "gruneisen_parameter": null, "slope_cm-1_per_GPa": null, "kinetic_energy_and_motion": "Al 59%, N 33%"}, {"frequency_cm-1": 466, "symmetry": "T1u", "allowed_in": "infrared", "gruneisen_parameter": null, "slope_cm-1_per_GPa": null, "kinetic_energy_and_motion": "N 93%; stretches Ta–N"}, {"frequency_cm-1": 481, "symmetry": "T1u", "allowed_in": "infrared", "gruneisen_parameter": null, "slope_cm-1_per_GPa": null, "kinetic_energy_and_motion": "N 83%, Ta 17%; stretches Ta–N"}, {"frequency_cm-1": 504, "symmetry": "T2u", "allowed_in": "neither Raman nor infrared", "gruneisen_parameter": null, "slope_cm-1_per_GPa": null, "kinetic_energy_and_motion": "N 94%; stretches Ta–N"}], "bulk_modulus_GPa": 314}, "structure": {"cell": {"a": 4.356}, "sites": [["Al", "1a", 0, 0, 0], ["Ta", "3c", 0, 0.5, 0.5], ["N", "1b", 0.5, 0.5, 0.5], ["N", "3d", 0.5, 0, 0]], "relaxed_in": "r²SCAN", "starting_structure": "an ordered model of a disordered alloy, made by putting other elements into a structure from the Materials Project or the Crystallography Open Database and relaxing it with the learned potential PET-OMat"}, "ground_state": {"method": "r²SCAN", "program": "dft", "energy_above_hull_meV_per_atom": 570, "magnetic_order": "none"}, "notes_on_the_results": {"notes": ["If it's really a metal, free electrons largely hide the infrared lines.", "An imaginary frequency means that in r²SCAN the crystal would distort along that vibration. Moving the atoms along the vibration at 205i cm⁻¹ would lower the space group to P4mm, R3m or Amm2, or further, depending on how its components are combined.", "No shift counts as a value, since the structure is unstable as calculated.", "Its harmonic spectrum, by frozen waves, has a mode of 307i cm⁻¹ at M, so the crystal may distort at 0 K, and all of this is for the undistorted structure."]}, "run_times": {"this_property": ["r²SCAN relaxation in a fixed cell, 3 runs (8 atoms, 1,024 k-points, 1 step): 6 to 9 s each on 4 vCPUs (AMD EPYC), summing to 21 s.", "r²SCAN DFPT Γ-point phonons with their ground state, 3 runs (8 atoms, 1,024 k-points): 85 s to 1.9 min each on 16 vCPUs, summing to 4.8 min.", "Together these used 77 vCPU-minutes."]}}